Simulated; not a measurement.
{"formula": "BaSr2O3", "space_group": "Immm", "property": "point defect", "of": {"defect": "interstitial Sr"}, "method": {"name": "HSE06 supercell at one k-point, with the atoms held where r²SCAN left them after a search in PBEsol, and corrected for its size", "program": "VASP 6.6.1, with our DFT code for the band gap and the permittivities, and pydefect 0.10.1 for the correction"}, "notes": ["Charges from +2 to 0 were calculated, in a supercell of 54 atoms whose images lie 11.2 Å apart. There, at one mean-value k-point, away from Γ, VASP relaxed seven defect structures with PBEsol, and then, with r²SCAN, the best at each charge that the defect held. A relaxation stops, often at its first step in the second functional, once it is predicted to gain under 4 meV more in the first or 8 meV in the second, and that gain is counted. One that runs out of steps may have up to 50 meV left. The size correction (after Kumagai and Oba) uses a static permittivity of 24 to 33 by axis.", "Only its likeliest places were calculated, so a lower one may have been missed. Only the nearest neighbours are listed, so longer bonds may be left out.", "The remaining notes are on the crystal's structure and ground state.", "The gap in r²SCAN is typically 20 to 30% too narrow, by our tests."], "caution": "Some of these results are doubtful; see the notes after them.", "values": {"host_band_gap_eV": 3.92, "stable_charges": [2, 1, 0], "further_charges_may_be_stable": true, "transition_levels": [{"charges": "+2/+1", "above_valence_band_eV": null, "below_conduction_band_eV": null}, {"charges": "+1/0", "above_valence_band_eV": null, "below_conduction_band_eV": null}]}, "structure": {"cell": {"a": 3.726, "b": 5.301, "c": 11.267}, "sites": [["Ba", "2a", 0, 0, 0], ["Sr", "4i", 0, 0, 0.3316], ["O", "2d", 0.5, 0, 0.5], ["O", "4j", 0.5, 0, 0.1783]], "relaxed_in": "r²SCAN", "starting_structure": "a calculated one from the Alexandria database"}, "ground_state": {"method": "r²SCAN", "program": "our DFT code", "energy_above_hull_meV_per_atom": 25, "magnetic_order": "none"}, "notes_on_the_results": {"notes": ["VASP then ran HSE06 on two of the defect's structures and on the perfect cell, with the atoms held. Those are the states that were stable in r²SCAN or might become so, and the hybrid hasn't tested any other charge. The valence-band top is the perfect cell's highest level, moved by r²SCAN's step from its k-point to the true top, and the gap of 3.9 eV is HSE06's by our DFT code.", "A carrier is widely spread in the hybrid. In so small a cell its exchange with itself and the size correction then make its level too deep, so that isn't settled.", "As the Fermi level rises through the gap, the defect's charge goes from +2 to +1, then 0. (+2/+1) isn't settled, and came out 3.73 eV above the valence-band top and 0.20 eV below the conduction-band bottom. (+1/0) isn't settled: at a charge of 0, a further electron may well be held like the one before it, but this method can't show by how much. It isn't known whether the defect can turn negative.", "Counting from the valence-band top, the study from r²SCAN's energies, in the same gap, has (+2/+1) not settled; (+1/0) not settled. Not all of that study's levels are settled.", "At a charge of +2, it has 4 O at 2.30 Å and 3 Sr at 2.77 Å. At a charge of +1, with one unpaired electron and 40% of the atoms' spin on three Ba and one Sr, it has 4 O at 2.27 to 2.32 Å and 1 Sr at 2.76 Å.", "At a charge of +1 a carrier has a wide orbital, which in so small a cell gains up to 0.13 eV too much by exchange with itself, so it may be bound that much less. At a charge of +1 the structure wasn't relaxed in the hybrid, and may spread the electron too far in so polar a crystal, so its level may be deeper.", "HSE06 often makes so wide a gap too narrow, by a few tenths of an eV or, in the widest, by over 2 eV, so levels may lie further from one edge or both than is given, and one just inside the true gap may be missed.", "Another form of this crystal is 4 meV per atom lower, so this one may be unstable to a distortion that this supercell can't hold."], "on_the_method": {"known_error": "This sort of defect wasn't checked systematically, but donors' levels deeper than 0.1 eV were 0.3 eV from measured ones on average, and anion vacancies' 0.5 eV."}}, "run_times": {"this_property": ["Our DFT code, r²SCAN single point (6 atoms, 72 k-points): 7 s on 4 vCPUs (AMD EPYC).", "Our DFT code, HSE06 single point with band energies (6 atoms, 72 k-points, bands at 1 k-point): 9 s on 16 vCPUs (AMD EPYC).", "Our DFT code, r²SCAN single point with band energies (6 atoms, 243 k-points, bands at 4 k-points): 8 s on 4 vCPUs (AMD EPYC).", "Our DFT code, r²SCAN DFPT Γ-point phonons, permittivity and Born charges with their ground state (6 atoms, 135 k-points, further k-points of its own for the field's response): 19 s on 16 vCPUs (AMD EPYC).", "pydefect, finite-size charge corrections, 14 runs: 2 to 3 s each on 4 vCPUs (AMD EPYC), summing to 37 s.", "Its runs, timed or not, include those on the perfect crystal, and the semilocal search for the defect's structures."]}}